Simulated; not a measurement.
{"formula": "LiLuMnO3", "space_group": "Cmcm", "property": "electric field gradients and quadrupole couplings", "method": {"name": "r²SCAN+U (U = 1.7 eV on Mn)", "program": "dft", "known_error": "In our tests on 74 crystals, none a known magnet or with a U, 83 quadrupole couplings lay typically 10% from the measured ones, but small ones can be far off, and in four salts with nearly degenerate d orbitals Fe's Mössbauer splittings were mostly 1.6 to 3 times too large."}, "notes": ["The gradients are for atoms at rest. Vzz is the tensor's principal value of largest size. A coupling is the size of eQVzz/h, for the isotope's tabulated quadrupole moment Q (Stone, IAEA, INDC(NDS)-0833, 2021). A site's number counts its element's sites in the structure's order.", "Spin–orbit coupling is left out, which can move the gradients at and beside Lu. In our tests it moved some heavy elements' by next to nothing, and Bi's in Bi₂Se₃ by over half.", "The gradients are those of the magnetic state, whose order, uneven filling of the orbitals or slight distortion can give a site a gradient or an asymmetry that the structure's symmetry forbids. Where it makes a site's atoms differ, the largest is given. An NQR line leaves out the hyperfine field of that order, which would split it.", "The remaining notes are on the crystal's structure and ground state.", "In our tests on oxides of divalent Mn or Ni, the gap in r²SCAN with a U was mostly too narrow, by up to 1.8 eV.", "r²SCAN+U can choose the wrong magnetic order, or give one to a crystal that really has none."], "caution": "Some of these results are doubtful; see the notes after them.", "values": {"sites": {"Li": {"Vzz_1e21_V_per_m2": 0.43, "asymmetry": 0.03, "isotope": "7Li", "quadrupole_coupling_size_MHz": 0.412, "highest_NQR_line_MHz": 0.206}, "Lu": {"Vzz_1e21_V_per_m2": 42.5, "asymmetry": 0.92, "isotope": "175Lu", "quadrupole_coupling_size_MHz": 3591, "highest_NQR_line_MHz": 700}, "Mn": {"Vzz_1e21_V_per_m2": -5.92, "asymmetry": 0.18, "Vzz_axis": "along a", "isotope": "55Mn", "quadrupole_coupling_size_MHz": 47.2, "highest_NQR_line_MHz": 14.1}, "O1": {"Vzz_1e21_V_per_m2": -3.3, "asymmetry": 0.06, "isotope": "17O", "quadrupole_coupling_size_MHz": 2.04, "highest_NQR_line_MHz": 0.612}, "O2": {"Vzz_1e21_V_per_m2": 2.98, "asymmetry": 0.96, "isotope": "17O", "quadrupole_coupling_size_MHz": 1.84, "highest_NQR_line_MHz": 0.491}}}, "structure": {"cell": {"a": 3.592, "b": 10.316, "c": 9.357}, "sites": [["Li", "4c", 0, 0.2785, 0.25], ["Lu", "4a", 0, 0, 0], ["Mn", "4c", 0, 0.5278, 0.25], ["O", "4c", 0, 0.0972, 0.25], ["O", "8f", 0, 0.3969, 0.0892]], "relaxed_in": "r²SCAN+U (U = 1.7 eV on Mn)", "starting_structure": "a calculated one from the Open Quantum Materials Database"}, "ground_state": {"method": "r²SCAN+U", "program": "dft", "energy_above_hull_meV_per_atom": 336, "magnetic_order": "antiferromagnetic"}, "notes_on_the_results": {"notes": ["By Löwdin's projections, Mn's d orbitals hold 5.33 electrons, and dxy + dx²−y² − (dxz + dyz)/2 − dz² is −0.02, with z along the axis of Vzz. These counts move charge from anions to cations, so they compare only between sites with like neighbours, and to about 0.03 electron. A positive imbalance makes Vzz more positive, but uneven p orbitals, which aren't counted, often outweigh it.", "Where the asymmetry is near 1, Vzz's sign and axis say little."]}, "run_times": {"this_property": ["r²SCAN+U single point with electric field gradients (24 atoms, 108 k-points, spin-polarised): 38 s on 16 vCPUs (Intel Xeon).", "r²SCAN+U single point (24 atoms, 108 k-points, spin-polarised): 76 s on 16 vCPUs (Intel Xeon).", "Together these used 30 vCPU-minutes."]}}